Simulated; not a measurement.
{"formula": "KNiRuBr6", "space_group": "P312", "property": "effective masses", "method": {"name": "r²SCAN+U+rVV10 without spin–orbit coupling or phonons, as the bare bands' conductivity masses, averaged over each edge's carriers at 300 K", "program": "The DFT code and BoltzTraP2 26.3.1"}, "notes": ["A carrier's mass is the harmonic mean over directions.", "The distance to the next band is the least at one k-point, among the states within 0.1 eV of the edge.", "The masses are averaged over magnetic domains.", "The moments are held in their order, which a real crystal may have lost at 300 K. Another order, even of nearly the same energy, can halve or double a heavy mass.", "Values are capped at 50 mₑ. A heavier mass is only rough, and the interpolation's noise can make it far too light.", "These masses can depend strongly on the U, and with the same U two codes differed by a quarter in one of our tests. Real carriers in such a crystal may hop as small polarons, which are left out.", "The remaining notes are on the crystal's structure and ground state.", "r²SCAN+U+rVV10 can choose the wrong magnetic order, or give one to a crystal that really has none."], "caution": "Some of these results are doubtful; see the notes after them.", "structure": {"cell": {"a": 6.532, "c": 7.177}, "sites": [["K", "1a", 0, 0, 0], ["Ni", "1d", "1/3", "2/3", 0.5], ["Ru", "1f", "2/3", "1/3", 0.5], ["Br", "6l", 0.3688, 0.0046, 0.2991]], "relaxed_in": "r²SCAN+U+rVV10 (U = 2.4 eV on Ni)", "starting_structure": "a calculated one from the Alexandria database"}, "values": {"electron_mass_mₑ": 26, "electron_masses_by_direction_mₑ": {"in the ab plane": 18, "along c": "over 50"}, "electron_density_of_states_mass_mₑ": 9.8, "effective_density_of_conduction_states_at_300_K_per_cm3": 7.6e+20, "distance_to_the_next_conduction_band_of_its_spin_eV": 1.08, "hole_mass_mₑ": 9.1, "hole_masses_by_direction_mₑ": {"in the ab plane": 8.0, "along c": 13}, "hole_density_of_states_mass_mₑ": 7.2, "effective_density_of_valence_states_at_300_K_per_cm3": 4.9e+20, "distance_to_the_next_valence_band_of_its_spin_eV": 0.02}, "ground_state": {"method": "r²SCAN+U+rVV10", "program": "dft", "energy_above_hull_meV_per_atom": 45, "magnetic_order": "antiferromagnetic"}, "notes_on_the_results": {"notes": ["Electrons: 17.9 mₑ in the ab plane and 190 along c, with a harmonic mean of 25.7. Their density-of-states mass, with all bands and valleys, is 9.75 mₑ. At the edge's own wavevector, the next band of its spin lies 1.27 eV higher. Among the states within 0.1 eV of the edge, that vertical distance falls to about 1.08 eV.", "The gap of these bands, 0.59 eV, is well under HSE06's, 1.94, but HSE06 can overstate the gaps of such compounds, so either may be the nearer.", "The real crystal may be a metal, without these band edges.", "The magnetic cell is twice as large as the crystal's primitive cell. That folds the bands, so the next band can be the same one, brought from another wavevector.", "The remaining notes are on the crystal's structure and ground state.", "In its magnetic order, a distortion strains the crystal by up to 0.5% and shifts atoms by up to 0.03 Å, which is averaged out in the structure that is given.", "The crystal has moments on Ru, which has no U, and in our tests on such compounds the gap in r²SCAN+U+rVV10 was typically a third of HSE06's.", "The ground state leaves out spin–orbit coupling, which is strong on Ru, and can change or remove the moments, and with them the order and any gap."], "on_the_method": {"known_error": "We have no test on magnets or on bands as narrow as its electrons' and holes', whose masses depend strongly on the functional and the U, and whose real carriers often hop as small polarons."}}, "run_times": {"this_property": ["r²SCAN+U+rVV10 single point with band energies, 4 runs (18 atoms, 96 k-points, spin-polarised): from 93 s (bands at 39 k-points) to 6.2 min (bands at 320 k-points) on 16 vCPUs (Intel Xeon), summing to 16 min.", "BoltzTraP2, band interpolation and Boltzmann transport (18 atoms, 10 bands, 178 irreducible k-points): 4 s on 4 vCPUs (AMD EPYC).", "Together these used 4.3 vCPU-hours."]}}